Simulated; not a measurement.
{"material": "amorphous SiO₂/largely crystalline HfO₂ with an oxide layer of 75% Tl and 25% Sc", "family": "dipole layers between amorphous silica and largely crystalline hafnia", "design": {"dopant": "Sc", "codopant": "Tl", "share": 75}, "added_cations_1e14_per_cm2": {"Sc": 1.81, "Tl": 5.44}, "method": "Learned potentials made this structure. NEP89 quenched the two films, and PET-MAD relaxed them, and then, with every mass set to 25 u, melted the middle of the stack at 5000 K, held it at 3200 K for 4.5 ps, cooled it to 1400 K in 9 ps and then to 100 K, and relaxed it. r²SCAN at 500 eV (PAW, Γ point, dipole correction) then relaxed it for up to 12 steps, towards 0.12 eV/Å. Atoms tagged 0 stayed where the potentials put them, and those tagged 2 moved as one body. The undoped stacks' and crystalline oxides' values were calculated beforehand in the DFT code, with the same PAW files. A threshold shift is the vacuum step of a blank, which is the same stack with a layer of HfO₂, less this stack's.", "check_against_measurements": "This method missed its check: for six elements, differences between mean shifts were 0.32 V off, where 0.25 was allowed and predicting no change gives 0.44. That supports a large change's direction, and not its size. The other quantities are unchecked. Measured with Sc alone, in other stacks: −0.05 V for a whole film of its oxide, with fixed charge taken out (Adachi et al., ECS Transactions 11(4), 157, 2007). No measured shift was compared for Tl.", "limits": "There is no silicon channel, gate metal or fixed charge, and the layer was put at the interface by hand. The potentials have no explicit long-range electrostatics. PET-MAD's energies favour large dipoles more than r²SCAN's do, so it probably exaggerates differences between layers. The slab's free faces can set its gap. The melt's height is fixed by an assumed volume for each oxide, which the added thickness mostly repeats.", "note": "This is one small glass. Its step scatters from glass to glass by 0.6 to 1.2 V, depending on the layer, so only the mean of many is a prediction. A state's shares are as the DFT code divides it among the atoms, and another division would give other shares.", "zero_of_the_shifts": "The blank only adds HfO₂ to HfO₂, which should shift nothing, yet its vacuum step lies 0.26 ± 0.05 V from that of the stack with no layer, for an unknown cause. So the zero of these shifts is unsure by about that much, and those from the blank were mostly more negative than the measured ones.", "threshold_shift_of_all_cells_V": {"mean": -1.043, "standard_error": 0.072, "cells": 125, "mean_from_the_stack_with_no_layer": -0.776}, "r2SCAN": {"vacuum_step_hafnia_less_silica_eV": -1.132, "slab_gap_eV": 3.011, "highest_filled_state_shares": {"O": 0.59, "Si": 0.01, "Hf": 0.03, "Tl": 0.37, "Sc": 0.0}, "lowest_empty_state_shares": {"O": 0.3, "Si": 0.01, "Hf": 0.06, "Tl": 0.57, "Sc": 0.05}, "threshold_shift_V": -0.709, "largest_force_left_eV_per_angstrom": 0.045, "dopants": {"Sc": {"effective_coordination_number": 4.67, "oxygen_bond_angstrom": 2.056, "share_of_its_oxygens_on_Si": 0.25, "share_of_its_oxygens_on_Hf": 0.88}, "Tl": {"effective_coordination_number": 3.26, "oxygen_bond_angstrom": 2.639, "share_of_its_oxygens_on_Si": 0.53, "share_of_its_oxygens_on_Hf": 0.67}}, "Si_O_Si_bridges": 43, "oxygens_on_one_Si": 10, "O_O_bonds": 0}, "structure_from_the_learned_potentials": {"cell_angstrom": [10.5, 10.5, 29.0], "elements": "O Si O Si O O Si Si O Si O Si O O O O Si O O O O Si Si O O O Si O O O O O Si O O O O Si O O O O Si O O Si Si Si O O O Si O O Si O O O O O O Si Si O O O O O Si Si Si Si O Hf O O Hf O O O Hf Hf O O O Hf O Hf O Hf O O Hf O O O O Hf O O O O O Hf Hf O O Hf Hf O O Hf Hf O Hf O O Hf O O O O O O O O Hf O Hf O Hf O O O O O O Hf O O O Hf Hf Hf O O O Tl Tl O Tl O O Tl Tl Sc Sc Tl", "tags": "00111000011111000101011110011001010101110110101111110011011000000000001111222222211212111121222212111111212122222222212111122221112212121111211111111111111111", "positions_angstrom": [[10.264, 2.8, 5.359], [2.263, 7.018, 6.903], [1.616, 8.398, 10.453], [6.916, 0.174, 11.915], [3.744, 6.854, 10.956], [3.798, 2.827, 8.148], [10.419, 5.594, 7.399], [8.931, 3.667, 5.867], [3.517, 6.931, 5.9], [4.619, 6.864, 12.349], [4.433, 1.054, 10.002], [4.567, 2.642, 9.606], [7.542, 4.28, 11.411], [3.855, 3.459, 10.768], [2.628, 7.058, 8.484], [5.298, 7.05, 7.724], [6.586, 6.3, 8.316], [8.351, 10.061, 12.245], [7.691, 7.498, 8.381], [8.605, 6.558, 10.6], [1.378, 5.684, 6.72], [9.885, 0.121, 12.497], [4.542, 9.811, 13.754], [8.889, 2.602, 9.795], [0.305, 0.104, 11.073], [4.754, 1.205, 6.207], [3.985, 2.627, 6.544], [6.37, 9.83, 10.647], [10.463, 9.552, 13.588], [5.816, 10.239, 8.177], [1.142, 0.468, 5.989], [6.263, 6.58, 12.152], [9.658, 3.0, 8.429], [3.072, 0.046, 13.799], [2.437, 2.69, 5.995], [3.944, 10.446, 17.694], [10.167, 6.987, 8.175], [7.198, 5.83, 11.051], [6.197, 2.934, 9.475], [5.716, 0.151, 13.011], [7.506, 3.908, 5.081], [4.043, 9.025, 9.709], [5.155, 10.16, 9.65], [3.308, 9.922, 7.299], [9.814, 1.66, 12.96], [5.055, 7.336, 6.137], [0.546, 9.499, 9.9], [9.031, 7.452, 9.272], [6.242, 5.749, 9.76], [7.106, 1.755, 11.601], [9.558, 8.867, 9.768], [2.306, 0.548, 15.205], [1.452, 8.335, 6.395], [1.031, 9.946, 8.395], [3.025, 7.804, 9.872], [6.294, 2.473, 16.631], [5.306, 8.948, 5.913], [0.777, 1.144, 15.171], [3.958, 5.739, 13.254], [5.923, 6.235, 5.271], [10.247, 4.506, 8.581], [1.723, 9.815, 6.974], [6.281, 4.722, 5.842], [6.855, 5.044, 7.332], [4.933, 3.802, 5.914], [8.547, 2.899, 7.25], [9.44, 5.187, 6.177], [0.447, 2.175, 7.844], [0.943, 2.064, 6.274], [4.836, 10.209, 6.871], [4.709, 9.264, 16.792], [7.438, 2.899, 10.525], [0.731, 10.197, 20.232], [9.817, 5.653, 19.617], [0.885, 6.311, 23.855], [0.88, 8.753, 23.917], [9.634, 2.365, 23.494], [2.63, 6.36, 21.897], [4.38, 6.31, 23.854], [2.632, 1.113, 21.913], [2.63, 7.606, 23.486], [4.523, 2.035, 17.375], [2.365, 6.038, 18.412], [9.631, 9.085, 22.104], [1.03, 4.754, 20.221], [6.133, 2.365, 23.494], [7.809, 10.321, 20.279], [2.92, 3.946, 19.245], [9.499, 5.03, 17.818], [2.995, 7.103, 19.91], [6.128, 6.364, 21.896], [4.741, 2.804, 19.44], [0.884, 4.948, 22.378], [2.631, 3.831, 22.097], [7.882, 8.753, 23.919], [0.882, 3.51, 23.913], [2.323, 8.659, 18.853], [9.631, 7.609, 23.487], [9.06, 2.176, 16.925], [4.868, 7.708, 19.641], [10.494, 7.874, 16.173], [3.548, 3.85, 17.398], [4.26, 5.265, 20.213], [10.254, 9.753, 15.588], [4.382, 10.199, 22.395], [6.18, 9.035, 17.441], [9.634, 6.361, 21.9], [1.87, 7.577, 16.918], [7.883, 10.201, 22.397], [6.133, 3.835, 22.1], [7.883, 1.068, 23.872], [2.632, 2.363, 23.495], [0.882, 10.2, 22.395], [9.635, 3.831, 22.095], [7.885, 4.947, 22.376], [0.885, 1.066, 23.871], [4.38, 8.751, 23.915], [9.522, 9.264, 19.545], [4.383, 1.065, 23.87], [6.577, 5.339, 17.879], [6.206, 0.779, 18.55], [7.819, 2.966, 19.132], [5.033, 9.795, 15.295], [6.133, 9.089, 22.107], [7.885, 3.51, 23.909], [6.132, 1.117, 21.913], [6.131, 7.607, 23.486], [2.14, 6.159, 15.624], [7.918, 3.859, 17.221], [3.879, 7.912, 16.707], [4.381, 4.947, 22.378], [2.631, 9.086, 22.104], [7.944, 5.232, 20.332], [9.633, 1.112, 21.914], [10.37, 7.501, 19.342], [7.88, 6.312, 23.85], [2.366, 1.984, 18.89], [2.61, 0.119, 19.476], [1.875, 9.655, 16.022], [4.409, 10.259, 20.333], [4.381, 3.508, 23.911], [6.456, 2.043, 20.023], [6.13, 9.35, 19.429], [6.33, 6.19, 19.601], [3.296, 1.664, 15.803], [4.458, 8.351, 13.044], [8.501, 4.036, 15.234], [1.216, 3.994, 16.215], [4.814, 3.322, 13.145], [9.332, 9.94, 17.719], [1.493, 3.019, 11.175], [7.534, 7.857, 19.553], [8.535, 0.322, 15.247], [8.459, 6.505, 15.087], [4.728, 5.668, 15.789], [9.39, 2.224, 14.875], [7.786, 0.737, 17.055], [1.502, 6.406, 13.351]]}, "structure_after_r2SCAN": {"cell_angstrom": [10.5, 10.5, 29.0], "elements": "O Si O Si O O Si Si O Si O Si O O O O Si O O O O Si Si O O O Si O O O O O Si O O O O Si O O O O Si O O Si Si Si O O O Si O O Si O O O O O O Si Si O O O O O Si Si Si Si O Hf O O Hf O O O Hf Hf O O O Hf O Hf O Hf O O Hf O O O O Hf O O O O O Hf Hf O O Hf Hf O O Hf Hf O Hf O O Hf O O O O O O O O Hf O Hf O Hf O O O O O O Hf O O O Hf Hf Hf O O O Tl Tl O Tl O O Tl Tl Sc Sc Tl", "tags": "00111000011111000101011110011001010101110110101111110011011000000000001111222222211212111121222212111111212122222222212111122221112212121111211111111111111111", "positions_angstrom": [[10.264, 2.8, 5.359], [2.263, 7.018, 6.903], [1.686, 8.362, 10.443], [7.156, 0.117, 11.896], [3.788, 6.798, 10.993], [3.798, 2.827, 8.148], [10.419, 5.594, 7.399], [8.931, 3.667, 5.867], [3.517, 6.931, 5.9], [4.694, 6.762, 12.372], [4.465, 1.006, 10.014], [4.58, 2.598, 9.607], [7.6, 4.233, 11.376], [3.883, 3.416, 10.772], [2.628, 7.058, 8.484], [5.298, 7.05, 7.724], [6.586, 6.3, 8.316], [8.614, 10.059, 12.234], [7.691, 7.498, 8.381], [8.635, 6.53, 10.579], [1.378, 5.684, 6.72], [10.161, 0.063, 12.515], [4.944, 9.636, 13.845], [8.918, 2.558, 9.784], [0.472, 0.085, 11.043], [4.754, 1.205, 6.207], [3.985, 2.627, 6.544], [6.523, 9.847, 10.614], [10.802, 9.488, 13.558], [5.816, 10.239, 8.177], [1.142, 0.468, 5.989], [6.33, 6.484, 12.156], [9.658, 3.0, 8.429], [3.539, -0.054, 13.946], [2.437, 2.69, 5.995], [4.7, 10.333, 17.765], [10.167, 6.987, 8.175], [7.247, 5.777, 11.033], [6.22, 2.871, 9.49], [6.062, -0.011, 13.066], [7.506, 3.908, 5.081], [4.165, 8.946, 9.742], [5.234, 10.129, 9.679], [3.308, 9.922, 7.299], [10.187, 1.605, 12.978], [5.055, 7.336, 6.137], [0.614, 9.453, 9.893], [9.041, 7.454, 9.271], [6.273, 5.722, 9.753], [7.24, 1.711, 11.619], [9.61, 8.845, 9.792], [2.887, 0.472, 15.37], [1.452, 8.335, 6.395], [1.031, 9.946, 8.395], [3.095, 7.759, 9.892], [7.098, 2.364, 16.717], [5.306, 8.948, 5.913], [1.377, 1.058, 15.161], [4.062, 5.639, 13.301], [5.923, 6.235, 5.271], [10.247, 4.506, 8.581], [1.723, 9.815, 6.974], [6.281, 4.722, 5.842], [6.855, 5.044, 7.332], [4.933, 3.802, 5.914], [8.547, 2.899, 7.25], [9.44, 5.187, 6.177], [0.447, 2.175, 7.844], [0.943, 2.064, 6.274], [4.836, 10.209, 6.871], [5.351, 9.076, 16.876], [7.475, 2.846, 10.52], [1.597, 10.046, 20.275], [10.734, 5.552, 19.654], [1.819, 6.12, 23.901], [1.814, 8.562, 23.963], [10.568, 2.174, 23.54], [3.565, 6.17, 21.942], [5.314, 6.119, 23.9], [3.566, 0.922, 21.958], [3.565, 7.416, 23.532], [5.308, 1.908, 17.418], [3.213, 5.876, 18.58], [10.565, 8.894, 22.149], [1.882, 4.58, 20.298], [7.068, 2.174, 23.54], [8.71, 10.147, 20.318], [3.778, 3.818, 19.327], [10.391, 4.833, 17.917], [3.952, 6.959, 19.989], [7.062, 6.174, 21.942], [5.573, 2.601, 19.485], [1.818, 4.757, 22.424], [3.566, 3.64, 22.143], [8.816, 8.562, 23.964], [1.816, 3.319, 23.959], [3.219, 8.523, 19.06], [10.566, 7.418, 23.533], [9.914, 2.147, 16.949], [5.824, 7.529, 19.737], [11.114, 7.778, 16.121], [4.393, 3.728, 17.476], [5.212, 5.078, 20.274], [10.859, 9.661, 15.578], [5.316, 10.009, 22.44], [6.832, 8.785, 17.478], [10.568, 6.17, 21.946], [2.398, 7.475, 17.162], [8.817, 10.01, 22.443], [7.067, 3.645, 22.145], [8.817, 0.877, 23.917], [3.566, 2.172, 23.541], [1.816, 10.009, 22.441], [10.57, 3.64, 22.141], [8.819, 4.756, 22.422], [1.819, 0.875, 23.917], [5.314, 8.56, 23.961], [10.397, 9.134, 19.546], [5.317, 0.874, 23.916], [7.432, 5.279, 17.888], [7.035, 0.569, 18.584], [8.6, 2.748, 19.127], [5.562, 9.531, 15.335], [7.067, 8.898, 22.153], [8.82, 3.319, 23.955], [7.066, 0.926, 21.958], [7.065, 7.416, 23.532], [2.692, 6.051, 15.894], [8.734, 3.796, 17.278], [4.424, 7.782, 16.87], [5.316, 4.756, 22.424], [3.565, 8.895, 22.15], [8.878, 5.048, 20.366], [10.567, 0.921, 21.96], [11.299, 7.381, 19.077], [8.814, 6.122, 23.895], [3.189, 1.869, 18.992], [3.502, 0.009, 19.586], [2.429, 9.615, 16.226], [5.346, 10.103, 20.383], [5.315, 3.317, 23.957], [7.271, 1.835, 20.066], [7.027, 9.155, 19.438], [7.257, 6.017, 19.66], [3.926, 1.551, 15.948], [4.663, 8.231, 13.097], [9.23, 4.021, 15.31], [1.952, 3.767, 16.379], [4.826, 3.213, 13.074], [10.123, 9.862, 17.774], [1.428, 2.927, 11.059], [8.488, 7.687, 19.56], [9.154, 0.278, 15.362], [8.86, 6.51, 15.189], [5.242, 5.642, 15.778], [10.018, 2.169, 14.91], [8.613, 0.748, 17.203], [1.668, 6.267, 13.764]]}, "run_times": ["melt and quench of 2 cells with the learned potential PET-MAD, 64 runs (158 atoms): 2,250 to 5,019 s each on 4 vCPUs (AMD EPYC, Intel Xeon).", "r²SCAN relaxation, 125 runs (158 atoms): 89 to 966 s each on 16 vCPUs (AMD EPYC, Intel Xeon).", "HSE06 single point, 4 runs (158 atoms): 521 to 695 s each on 16 vCPUs (AMD EPYC, Intel Xeon)."]}